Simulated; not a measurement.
{"formula": "HfZr3O8", "space_group": "P1", "property": "piezoelectric response", "method": {"name": "r²SCAN, from the Berry phases and stresses of strained cells, the Born charges and the vibrations at Γ, at 0 K", "program": "dft", "known_error": "In our tests of r²SCAN on three crystals like wurtzite, d₃₃ was 2 to 20% from the measured one, and a soft crystal's coefficients, or those whose electrons' and atoms' parts largely cancel, can be much further off."}, "notes": ["The coefficients are the independent ones of one domain, in Voigt's notation, with x along a and y in the plane of a and b. e is for a held strain, and d for a free crystal.", "The values leave out spin–orbit coupling.", "The remaining notes are on the crystal's structure and ground state.", "The gap in r²SCAN is typically 20 to 30% too narrow, by our tests."], "structure": {"cell": {"a": 5.062, "b": 5.088, "c": 5.276, "alpha": 89.92, "beta": 89.98, "gamma": 89.85}, "sites": [["Hf", "1a", 0, 0, 0], ["Zr", "1a", 0.0015, 0.4996, 0.5627], ["Zr", "1a", 0.534, 0.9992, 0.501], ["Zr", "1a", 0.5339, 0.4999, 0.0624], ["O", "1a", 0.1996, 0.8585, 0.6688], ["O", "1a", 0.2, 0.3551, 0.8999], ["O", "1a", 0.3337, 0.8597, 0.1672], ["O", "1a", 0.3392, 0.361, 0.4006], ["O", "1a", 0.732, 0.7508, 0.8025], ["O", "1a", 0.7329, 0.2495, 0.7626], ["O", "1a", 0.8059, 0.7519, 0.3005], ["O", "1a", 0.807, 0.2502, 0.261]], "relaxed_in": "r²SCAN", "starting_structure": "an ordered model of a disordered alloy, made by putting other elements into a structure from the Materials Project or the Crystallography Open Database and relaxing it with the learned potential PET-OMat"}, "values": {"largest_longitudinal_e_C_per_m2": 1.49, "largest_longitudinal_d_pC_per_N": 3.3, "largest_shear_d_pC_per_N": 8.1, "size_of_hydrostatic_d_pC_per_N": 8.1, "largest_longitudinal_g_mV_m_per_N": 15.6, "largest_thickness_coupling_k2_percent": 2.8, "largest_shear_thickness_coupling_k2_percent": 2.4, "largest_clamped_film_e31f_C_per_m2": 1.58, "largest_harvesting_figure_GPa": 10.7, "e_C_per_m2": {"e11": -0.02, "e12": -0.03, "e13": 0.08, "e14": 0.0, "e15": -0.02, "e16": -0.71, "e21": 1.78, "e22": 1.43, "e23": 1.9, "e24": 0.04, "e25": 0.03, "e26": 0.19, "e31": -0.03, "e32": -0.07, "e33": -0.04, "e34": 0.3, "e35": 0.01, "e36": 0.02}, "d_pC_per_N": {"d11": -0.2, "d12": -0.2, "d13": 0.3, "d14": 0.1, "d15": -0.1, "d16": -8.0, "d21": 2.6, "d22": 1.8, "d23": 3.7, "d24": 0.5, "d25": 0.3, "d26": 2.3, "d31": 0.0, "d32": -0.1, "d33": -0.1, "d34": 3.5, "d35": 0.1, "d36": 0.2}}, "ground_state": {"method": "r²SCAN", "program": "dft", "energy_above_hull_meV_per_atom": 18, "magnetic_order": "none"}, "notes_on_the_results": {"notes": ["Elastic constants, with the atoms free and no field: C₁₁ = 396, C₁₂ = 129, C₁₃ = 140, C₂₂ = 389, C₂₃ = 106, C₃₃ = 365, C₄₄ = 86.5, C₅₅ = 125 and C₆₆ = 88.6 GPa, among others.", "The longitudinal e is largest in size along (x, y, z) = (0.09, 0.89, 0.44), at +1.49 C/m². Of that, −0.30 comes from the electrons with the atoms held, and +1.79 from the atoms' shifts, to which the vibration at 124 cm⁻¹ (68% O, 21% Zr and 11% Hf, by kinetic energy) gives +1.00.", "A plate's most nearly longitudinal thickness vibration has a coupling k² of up to 2.8%, with the plate's normal along (x, y, z) = (0.08, 0.77, 0.63). Along it, the static permittivity with the cell held is 24.0, and the stiffness against stretching is 331 GPa. A shear thickness vibration's k² is up to 2.4%, with the normal along (x, y, z) = (−1.00, 0.04, 0.00). Its motion is along (x, y, z) = (0.04, 1.00, −0.03), with an e of 0.72 C/m² in size and a stiffness at zero field of 88.8 GPa. The static permittivity along that normal is 26.9.", "In a film that its substrate holds in the plane, the transverse coefficient e₃₁,f, which is the charge on its faces for a stretch in the plane, is up to 1.58 C/m² in size, with the film's normal along (x, y, z) = (−0.54, 0.84, 0.08). With that normal, e₃₁,f is +1.58 C/m² for a stretch along (x, y, z) = (0.82, 0.50, 0.28), against +1.25 for one across that. Of the +1.58, +0.01 comes from the electrons with the atoms held, and +1.57 from the atoms' shifts, to which the vibration at 124 cm⁻¹ (68% O, 21% Zr and 11% Hf, by kinetic energy) gives +0.81. The harvesting figure e₃₁,f²/ε is up to 10.7 GPa, with the normal along (x, y, z) = (−0.55, 0.83, 0.09), where the film's relative permittivity is 26.4.", "In size, the largest longitudinal d is 3.3 pC/N, along (x, y, z) = (0.09, 0.69, 0.72). The largest voltage coefficient g of a plate with electrodes on its faces, which is d over the free crystal's permittivity, both along its normal, is 15.6 mV m/N, along (x, y, z) = (0.08, 0.64, 0.77). The largest shear coefficient of any cut is 8.1 pC/N in size, with the field along (x, y, z) = (−1.00, 0.06, 0.00), and the shear in a plane that contains the field. The hydrostatic coefficient, which is the polarisation that an equal pressure on all sides gives, is 8.1 pC/N in size."]}, "run_times": {"this_property": ["r²SCAN DFPT Γ-point phonons, permittivity and Born charges with their ground state (12 atoms, 72 k-points, further k-points of its own for the field's response): 3.4 min on 4 vCPUs (Intel Xeon Platinum 8259CL).", "r²SCAN single point with Berry-phase polarisation, 13 runs (12 atoms, 5×5×5 k-mesh): 43 to 53 s each on 4 vCPUs (AMD EPYC), summing to 10 min.", "Together these used 55 vCPU-minutes."]}}